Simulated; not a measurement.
{"formula": "V3Zn3Al", "space_group": "P6_3/m", "property": "magnetic ground state among collinear orders", "method": {"name": "r²SCAN", "program": "dft", "known_error": "On metals of V to Ni other than oxides and halides in our tests, it told rightly whether a magnet has a net moment or is an antiferromagnet in 82 of 96, made strong magnets' net moments 14% too large on average, and gave moments to 13 of 22 that have no magnetic order. Its competing phases and elements may have used any of our builds. Put on one zero, their energies agreed within 0.13 meV per atom in nine of ten, but about one magnetic run in fifty ended in another state."}, "notes": ["The moments are spins alone, and a site's is that within a sphere whose radius is about 0.4 of its atom's shortest bond.", "Plain r²SCAN's moments in the antiferromagnetic metals that we tested were about right where the measured ones are large, but 1 to 2 μB too high where those are about 2 μB or less. Plain r²SCAN also gives moments, small or large, to many metals that have no magnetic order.", "r²SCAN's large moments on V made several metals' volumes over 5% too large in our tests."], "caution": "Some of these results are doubtful; see the notes after them.", "structure": {"cell": {"a": 7.208, "c": 4.372}, "sites": [["V", "6h", 0.4735, 0.0996, 0.25], ["Zn", "6h", 0.047, 0.8096, 0.25], ["Al", "2c", "1/3", "2/3", 0.25]], "relaxed_in": "r²SCAN", "starting_structure": "a calculated one from the Alexandria database"}, "values": {"magnetic_order": "antiferromagnetic", "kind_of_order_is_decided_in_this_method": true, "net_moment_μB_per_formula_unit": 0.0, "site_moments_μB": {"V": [1.57, -1.57, 1.3, -1.3, 1.27, -1.27]}, "list_of_orders": [{"order": "spins opposed in 2/3 of the V–V pairs at 2.63 Å and 2/3 at 2.72 Å (0.4 to 1.3 μB on V)", "energy_meV_per_magnetic_atom": -21}, {"order": "the ground state's order (spins opposed in 2/3 of the V–V pairs at 2.63 Å and all at 2.72 Å)", "energy_meV_per_magnetic_atom": -21}, {"order": "spins opposed in 1/3 of the V–V pairs at 2.63 Å and all at 2.72 Å (0.7 to 1.3 μB on V)", "energy_meV_per_magnetic_atom": -15.6}, {"order": "spins opposed in 2/3 of the V–V pairs at 2.63 Å and 1/3 at 2.72 Å (0.2 to 1.1 μB on V)", "energy_meV_per_magnetic_atom": -5.2}, {"order": "parallel spins (0.2 μB on V)", "energy_meV_per_magnetic_atom": 0}]}, "ground_state": {"method": "r²SCAN", "program": "dft", "energy_above_hull_meV_per_atom": 83}, "notes_on_the_results": {"notes": ["By their coarse meshes of k-points, the list's energies can be several meV off.", "Spins are opposed in 2/3 of the V–V pairs at 2.70 Å and in all at 2.74 Å.", "This is the lowest state found from 14 collinear starts. The list's distances and energies, per V, are from rougher runs with fewer k-points, on the structure relaxed from parallel spins. With the two compared states relaxed and with the full k-points, this state lies 35 meV per V below parallel spins. The order that is lowest in the list ends 0.8 meV per V above this one. The list leaves out further states, from 0.0 up.", "In its magnetic order, a distortion strains the crystal by up to 1.0% and shifts atoms by up to 0.09 Å, which is averaged out in the structure that is given."]}}